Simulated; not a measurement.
{"formula": "Bi2MnF8", "space_group": "C2/m", "property": "refractive index and optical absorption", "method": {"name": "r²SCAN+U by independent particles, moved to HSE06's gap, without excitons, local fields, phonons or spin–orbit coupling", "program": "dft", "known_error": "We have no test on magnets, and in our tests on 54 other crystals with direct gaps over 1.2 eV, it missed the refractive index measured below the gap by 3% on average."}, "notes": ["In a magnet one shift for all transitions is crude, and those within an ion's own shell, which colour many such crystals, are missing. If p, d or f levels of Bi form a band edge, spin–orbit coupling mixes them, which can brighten a weak or forbidden transition, though not one that parity forbids, and can shrink the spread between polarisations.", "Spin–orbit coupling, which is left out, narrows the band gap by an estimated 0.66 eV, and may move the onsets by as much.", "The onsets share the error of HSE06's gap. In our tests on 44 magnetic insulators of 3d metals, HSE06 missed the measured gap, mostly an edge of absorption, by 0.7 eV on average, and was usually too wide.", "The remaining notes are on the crystal's structure and ground state.", "In our tests on five chlorides and bromides, the gap in r²SCAN with a U was up to 1.5 eV too narrow. We have tested no fluoride, whose gap may be several eV too narrow.", "With spin–orbit coupling a gap in r²SCAN+U is usually too narrow, so it needn't be nearer the real one than the gap without.", "r²SCAN+U can choose the wrong magnetic order, or give one to a crystal that really has none."], "values": {"refractive_index_at_long_wavelengths": 1.82, "electronic_permittivity": 3.31, "refractive_index_at_589_nm": 1.85, "refractive_index_at_589_nm_by_polarisation": {"at 55° from a": 1.83, "at 7° from b": 1.85, "at 35° from c": 1.85}, "birefringence_at_long_wavelengths": 0.025, "birefringence_at_589_nm": 0.024, "abbe_number": 43, "onset_of_direct_absorption_at_1_per_μm_eV": 5.83, "onset_above_band_gap_eV": 0.75, "onset_of_direct_absorption_at_10_per_μm_eV": 6.43, "direct_absorption_at_589_nm_per_μm": 0, "efficiency_of_an_ideal_solar_cell_0.5_μm_thick_by_direct_absorption_percent": 0.0}, "structure": {"cell": {"a": 13.727, "b": 3.931, "c": 5.352, "beta": 110.99}, "sites": [["Bi", "4i", 0.3364, 0, 0.3347], ["Mn", "2a", 0, 0, 0], ["F", "4i", 0.0939, 0, 0.4262], ["F", "4i", 0.1579, 0, 0.9565], ["F", "4i", 0.2879, 0, 0.6938], ["F", "4i", 0.4844, 0, 0.2219]], "relaxed_in": "r²SCAN+U (U = 1.7 eV on Mn)", "starting_structure": "a calculated one from the Alexandria database"}, "ground_state": {"method": "r²SCAN+U", "program": "dft", "energy_above_hull_meV_per_atom": 44, "magnetic_order": "antiferromagnetic"}, "notes_on_the_results": {"notes": ["Every transition is moved up by 0.93 eV, which makes the least direct gap 5.09 eV, as in HSE06. That is also its band gap, to within 0.02 eV.", "The transition across r²SCAN+U's least direct gap is forbidden or nearly so: its Kane energy 2|p|²/m is under 0.01 eV. The first transition at that point whose mean Kane energy is 1 eV or more lies 1.40 eV higher.", "Direct absorption that is under 1 per μm, but can still matter in a thick piece, begins at the least direct gap of 5.09 eV.", "Some polarisation reaches 1 per μm at 5.62 eV, and at 6.21 eV all of them do, a spread of 0.59 eV. The first polarisation lies at 15° from a and the last along b, 90° apart.", "Up to 12 eV, the mean ε₂, smoothed by 0.1 eV, has peaks of 5.0 at 7.5 eV and 6.8 at 9.2 eV."]}, "run_times": {"this_property": ["HSE06 single point with band energies (22 atoms, 3×3×3 k-mesh, bands at 8 k-points, spin-polarised): 68 s on 16 vCPUs (AMD EPYC).", "r²SCAN+U single point with independent-particle optics, 2 runs (22 atoms, 192 k-points, spin-polarised): 45 s (1 k-point for the optics, 47 empty bands) and 33 min (71 empty bands, k·p interpolation between the k-points) on 16 vCPUs (AMD EPYC).", "Together these used 9.3 vCPU-hours."]}}